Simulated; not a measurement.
{"formula": "C26H20Mn2N4O12P2", "space_group": "P-1", "property": "electric field gradients and quadrupole couplings", "method": {"name": "r²SCAN+rVV10", "program": "dft", "known_error": "In our tests on 74 crystals, none a known magnet or with a U, 83 quadrupole couplings lay typically 10% from the measured ones, but small ones can be far off, and in four salts with nearly degenerate d orbitals Fe's Mössbauer splittings were mostly 1.6 to 3 times too large."}, "notes": ["The gradients are for atoms at rest. Vzz is the tensor's principal value of largest size. A coupling is the size of eQVzz/h, for the isotope's tabulated quadrupole moment Q (Stone, IAEA, INDC(NDS)-0833, 2021). A site's number counts its element's sites in the structure's order.", "The gradients are those of the magnetic state, whose order, uneven filling of the orbitals or slight distortion can give a site a gradient or an asymmetry that the structure's symmetry forbids. Where it makes a site's atoms differ, the largest is given. An NQR line leaves out the hyperfine field of that order, which would split it.", "Our tests had no ²H, and no ¹⁴N in a molecule. Where water or a CH₃, NH₃ or NH₄ group turns, a measured coupling is an average, and can be far smaller.", "The remaining notes are on the crystal's structure and ground state.", "Without a U, the gap in r²SCAN+rVV10 of a compound with moments on an open d shell can be several times too narrow.", "r²SCAN+rVV10 can choose the wrong magnetic order, or give one to a crystal that really has none."], "caution": "Some of these results are doubtful; see the notes after them.", "structure": {"cell": {"a": 7.606, "b": 9.397, "c": 10.616, "alpha": 113.85, "beta": 91.49, "gamma": 102.43}, "sites": [["N", "2i", 0.1005, 0.2005, 0.3079], ["N", "2i", 0.3286, 0.3821, 0.2077], ["H", "2i", 0.0198, 0.3663, 0.6948], ["H", "2i", 0.0787, 1.0096, 0.7188], ["H", "2i", 0.1363, 0.9106, 0.47], ["H", "2i", 0.1464, 0.5303, 0.9395], ["H", "2i", 0.2253, 0.6314, 0.7335], ["H", "2i", 0.2904, 0.8918, 0.2084], ["H", "2i", 0.3843, 0.3028, 0.811], ["H", "2i", 0.4245, 0.7991, 0.6397], ["H", "2i", 0.4355, 0.1725, 0.5622], ["H", "2i", 0.4602, 0.4082, 0.05], ["Mn", "2i", 0.1923, 0.1236, 0.0964], ["C", "2i", 0.0119, 0.889, 0.644], ["C", "2i", 0.041, 0.3212, 0.5864], ["C", "2i", 0.0445, 0.833, 0.5051], ["C", "2i", 0.1567, 0.4207, 0.5377], ["C", "2i", 0.1826, 0.3539, 0.3961], ["C", "2i", 0.2469, 0.5835, 0.625], ["C", "2i", 0.3008, 0.4507, 0.3421], ["C", "2i", 0.3561, 0.6756, 0.5729], ["C", "2i", 0.3853, 0.6121, 0.4306], ["C", "2i", 0.4393, 0.4699, 0.1572], ["C", "2i", 0.4741, 0.3681, 0.7641], ["C", "2i", 0.4847, 0.0162, 0.9349], ["C", "2i", 0.4981, 0.7027, 0.3726], ["P", "2i", 0.0529, 0.7416, 0.0668], ["O", "2i", 0.0266, 0.881, 0.0346], ["O", "2i", 0.1185, 0.3608, 0.9191], ["O", "2i", 0.1601, 0.6462, 0.9508], ["O", "2i", 0.1809, 0.8145, 0.2103], ["O", "2i", 0.3614, 0.0826, 0.9291], ["O", "2i", 0.4106, 0.0287, 0.1559]], "relaxed_in": "r²SCAN+rVV10", "starting_structure": "a measured one from the Crystallography Open Database"}, "values": {"sites": {"N1": {"Vzz_1e21_V_per_m2": -7.46, "asymmetry": 0.11, "isotope": "14N", "quadrupole_coupling_size_MHz": 3.69, "highest_NQR_line_MHz": 2.86}, "N2": {"Vzz_1e21_V_per_m2": -7.31, "asymmetry": 0.09, "isotope": "14N", "quadrupole_coupling_size_MHz": 3.62, "highest_NQR_line_MHz": 2.8}, "H1": {"Vzz_1e21_V_per_m2": 2.79, "asymmetry": 0.04, "isotope": "2H", "quadrupole_coupling_size_MHz": 0.193, "highest_NQR_line_MHz": 0.146}, "H2": {"Vzz_1e21_V_per_m2": 2.77, "asymmetry": 0.08, "isotope": "2H", "quadrupole_coupling_size_MHz": 0.192, "highest_NQR_line_MHz": 0.147}, "H3": {"Vzz_1e21_V_per_m2": 2.9, "asymmetry": 0.04, "isotope": "2H", "quadrupole_coupling_size_MHz": 0.2, "highest_NQR_line_MHz": 0.152}, "H4": {"Vzz_1e21_V_per_m2": 1.98, "asymmetry": 0.16, "isotope": "2H", "quadrupole_coupling_size_MHz": 0.137, "highest_NQR_line_MHz": 0.108}, "H5": {"Vzz_1e21_V_per_m2": 2.72, "asymmetry": 0.07, "isotope": "2H", "quadrupole_coupling_size_MHz": 0.188, "highest_NQR_line_MHz": 0.144}, "H6": {"Vzz_1e21_V_per_m2": 3.23, "asymmetry": 0.11, "isotope": "2H", "quadrupole_coupling_size_MHz": 0.223, "highest_NQR_line_MHz": 0.174}, "H7": {"Vzz_1e21_V_per_m2": 2.77, "asymmetry": 0.08, "isotope": "2H", "quadrupole_coupling_size_MHz": 0.191, "highest_NQR_line_MHz": 0.148}, "H8": {"Vzz_1e21_V_per_m2": 2.76, "asymmetry": 0.07, "isotope": "2H", "quadrupole_coupling_size_MHz": 0.191, "highest_NQR_line_MHz": 0.147}, "H9": {"Vzz_1e21_V_per_m2": 2.86, "asymmetry": 0.05, "isotope": "2H", "quadrupole_coupling_size_MHz": 0.198, "highest_NQR_line_MHz": 0.15}, "H10": {"Vzz_1e21_V_per_m2": 2.82, "asymmetry": 0.08, "isotope": "2H", "quadrupole_coupling_size_MHz": 0.195, "highest_NQR_line_MHz": 0.15}, "Mn": {"Vzz_1e21_V_per_m2": 1.74, "asymmetry": 0.5, "Vzz_axis": "at 26° to its shortest bond (to O)", "isotope": "55Mn", "quadrupole_coupling_size_MHz": 13.9, "highest_NQR_line_MHz": 3.98}, "C1": {"Vzz_1e21_V_per_m2": 3.36, "asymmetry": 0.68}, "C2": {"Vzz_1e21_V_per_m2": 4.03, "asymmetry": 0.14}, "C3": {"Vzz_1e21_V_per_m2": 2.99, "asymmetry": 0.14}, "C4": {"Vzz_1e21_V_per_m2": 2.92, "asymmetry": 0.14}, "C5": {"Vzz_1e21_V_per_m2": 2.17, "asymmetry": 0.98}, "C6": {"Vzz_1e21_V_per_m2": 3.02, "asymmetry": 0.4}, "C7": {"Vzz_1e21_V_per_m2": 2.21, "asymmetry": 0.94}, "C8": {"Vzz_1e21_V_per_m2": 3.03, "asymmetry": 0.39}, "C9": {"Vzz_1e21_V_per_m2": 2.86, "asymmetry": 0.11}, "C10": {"Vzz_1e21_V_per_m2": 3.39, "asymmetry": 0.68}, "C11": {"Vzz_1e21_V_per_m2": 3.24, "asymmetry": 0.17}, "C12": {"Vzz_1e21_V_per_m2": 3.71, "asymmetry": 0.3}, "C13": {"Vzz_1e21_V_per_m2": 3.53, "asymmetry": 0.27}, "P": {"Vzz_1e21_V_per_m2": -3.48, "asymmetry": 0.7}, "O1": {"Vzz_1e21_V_per_m2": 8.74, "asymmetry": 0.48, "isotope": "17O", "quadrupole_coupling_size_MHz": 5.41, "highest_NQR_line_MHz": 1.56}, "O2": {"Vzz_1e21_V_per_m2": 8.22, "asymmetry": 0.26, "isotope": "17O", "quadrupole_coupling_size_MHz": 5.09, "highest_NQR_line_MHz": 1.51}, "O3": {"Vzz_1e21_V_per_m2": 10.6, "asymmetry": 0.8, "isotope": "17O", "quadrupole_coupling_size_MHz": 6.55, "highest_NQR_line_MHz": 1.79}, "O4": {"Vzz_1e21_V_per_m2": 11.9, "asymmetry": 0.91, "isotope": "17O", "quadrupole_coupling_size_MHz": 7.36, "highest_NQR_line_MHz": 1.98}, "O5": {"Vzz_1e21_V_per_m2": -12.5, "asymmetry": 0.4, "isotope": "17O", "quadrupole_coupling_size_MHz": 7.72, "highest_NQR_line_MHz": 2.25}, "O6": {"Vzz_1e21_V_per_m2": -11.3, "asymmetry": 0.69, "isotope": "17O", "quadrupole_coupling_size_MHz": 6.99, "highest_NQR_line_MHz": 1.95}}}, "ground_state": {"method": "r²SCAN+rVV10", "program": "dft", "energy_above_hull_meV_per_atom": 177, "magnetic_order": "antiferromagnetic"}, "notes_on_the_results": {"notes": ["By Löwdin's projections, Mn's d orbitals hold 5.23 electrons, and dxy + dx²−y² − (dxz + dyz)/2 − dz² is +0.02, with z along the axis of Vzz. These counts move charge from anions to cations, so they compare only between sites with like neighbours, and to about 0.03 electron. A positive imbalance makes Vzz more positive, but uneven p orbitals, which aren't counted, often outweigh it.", "Where the asymmetry is near 1, Vzz's sign and axis say little."]}, "run_times": {"this_property": ["r²SCAN+rVV10 single point with electric field gradients (66 atoms, 64 k-points, spin-polarised): 3.2 min on 16 vCPUs (AMD EPYC).", "r²SCAN+rVV10 single point (66 atoms, 64 k-points, spin-polarised): 4.2 min on 16 vCPUs (AMD EPYC).", "Together these used 2.0 vCPU-hours."]}}